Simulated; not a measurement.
{"formula": "TeSe2", "space_group": "P2_1/c", "property": "Bader charges", "method": {"name": "r²SCAN+rVV10, with Bader's analysis of the density", "program": "our DFT code", "known_error": "In our tests on over 100 crystals, our DFT code's and VASP's mean charges of an element differed by 0.01 e in the median, and by about 0.3 e at most, in perchlorates, where our DFT code's match a calculation with all the electrons."}, "notes": ["A Bader charge is not an oxidation state: in a salt it's usually smaller, and in an alloy it also counts how the atoms share the space.", "Our own script averages the atoms' charges, and gives any maximum of the density on a bond between two like atoms of a non-metal or metalloid to those atoms.", "The values leave out spin–orbit coupling.", "The remaining notes are on the crystal's structure and ground state.", "Without spin–orbit coupling, a narrow gap in r²SCAN+rVV10 of a compound of Sb, Te, Hg or Tl can be too wide as well as too narrow."], "structure": {"cell": {"a": 8.548, "b": 6.467, "c": 6.736, "beta": 104.9}, "sites": [["Te", "4e", 0.2478, 0.0043, 0.0337], ["Se", "4e", 0.1313, 0.5395, 0.8578], ["Se", "4e", 0.3453, 0.1164, 0.6096]], "relaxed_in": "r²SCAN+rVV10", "starting_structure": "a calculated one from the Open Quantum Materials Database"}, "values": {"mean_charges_e": {"Te": 0.38, "Se": -0.19}, "mean_basin_volumes_Å3": {"Te": 32.9, "Se": 28.5}}, "ground_state": {"method": "r²SCAN+rVV10", "program": "our DFT code", "energy_above_hull_meV_per_atom": 53, "magnetic_order": "none"}, "notes_on_the_results": {"notes": ["The remaining notes are on the crystal's structure and ground state.", "The crystal lies 53 meV per atom above another structure of this formula, one from the Materials Project in space group C2."]}, "run_times": {"this_property": ["Our DFT code, r²SCAN+rVV10 single point with Bader charges (12 atoms, 120 k-points): 16 s on 16 vCPUs (AMD EPYC)."]}}